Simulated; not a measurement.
{"formula": "RbNa3Zn2Sn2", "space_group": "Pm", "property": "effective masses", "method": {"name": "r²SCAN without spin–orbit coupling or phonons, as the bare bands' conductivity masses, averaged over each edge's carriers at 300 K", "program": "The DFT code and BoltzTraP2 26.3.1", "known_error": "Our tests don't cover masses that fail their checks, or that are from a gap under 0.1 eV."}, "notes": ["Carrier masses, by BoltzTraP2 on the DFT code's bands in r²SCAN without spin–orbit coupling, whose gap is 0.09 eV. They are averaged over the carriers in all of a band edge's valleys at 300 K, with one relaxation time. Below, k is in the reciprocal axes of the conventional cell. The figures in these notes are only a guide, and aren't given as values."], "caution": "Some of these results are doubtful; see the notes after them.", "values": {"electron_mass_mₑ": null, "hole_mass_mₑ": null}, "structure": {"cell": {"a": 6.106, "b": 5.745, "c": 7.044, "beta": 104.14}, "sites": [["Rb", "1a", 0, 0, 0], ["Na", "1a", 0.3743, 0, 0.6638], ["Na", "1b", 0.109, 0.5, 0.3702], ["Na", "1b", 0.7527, 0.5, 0.6799], ["Zn", "2c", 0.5709, 0.2541, 0.1889], ["Sn", "1a", 0.8118, 0, 0.4675], ["Sn", "1b", 0.3352, 0.5, 0.9047]], "relaxed_in": "r²SCAN", "starting_structure": "a calculated one from the Open Quantum Materials Database"}, "ground_state": {"method": "r²SCAN", "program": "dft", "energy_above_hull_meV_per_atom": 60, "magnetic_order": "none"}, "notes_on_the_results": {"notes": ["Electrons, whose edge lies at a point near k = (0.1, 0, 0.05): 0.21 mₑ along b, 0.84 at 16° from c and 1.88 at 16° from the normal to the bc plane, with a harmonic mean of 0.46. Their density-of-states mass, with all bands and valleys, is 0.91 mₑ. At the edge's own wavevector, the next band lies 1.06 eV higher. Among the states within 0.1 eV of the edge, that vertical distance falls to about 0.77 eV.", "Holes, whose edge lies at a point near k = (0.5, 0.07, −0.5): 0.38 mₑ at 15° from c, 1.15 along b and 4.96 at 15° from the normal to the bc plane, with a harmonic mean of 0.81. Their density-of-states mass, with all bands and valleys, is 2.35 mₑ. At the edge's own wavevector, the next band lies 0.65 eV lower. Among the states within 0.1 eV of the edge, that vertical distance falls to about 0.38 eV.", "With a gap under 0.1 eV the masses are unsure, since a slight error in the levels could close it, or change a light mass greatly.", "The remaining notes are on the crystal's structure and ground state.", "In r²SCAN, a gap as narrow as this crystal's is often half the real one, or less."]}, "run_times": {"this_property": ["r²SCAN single point with band energies, 2 runs (8 atoms, 96 k-points): 22 s (bands at 1 k-point) and 37 s (bands at 63 k-points) on 4 vCPUs (Intel Xeon).", "r²SCAN single point with band energies, 5 runs (8 atoms, 96 k-points): from 14 s (bands at 183 k-points) to 24 s (bands at 320 k-points) on 16 vCPUs (Intel Xeon), summing to 1.7 min.", "BoltzTraP2, band interpolation and Boltzmann transport (8 atoms, 3 bands, 731 irreducible k-points): 26 s on 4 vCPUs (Intel Xeon).", "Together these used 33 vCPU-minutes."]}}